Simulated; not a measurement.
{"formula": "La4AsTe3", "space_group": "Cmmm", "property": "optical response and colour of a metal", "method": {"name": "r²SCAN+rVV10", "program": "dft", "known_error": "In our tests on 21 metals, its reflectance near 633 nm missed the measured one by 4 percentage points in the median, but by 19 to 28 in copper, TiN and AuAl₂, and in an earlier test by 38 in VN."}, "notes": ["The spectrum is that of independent particles, without local fields or spin–orbit coupling. The free electrons' damping isn't calculated, but taken as 0.1 eV. The transitions between bands are smeared by 0.1 eV, and their lifetimes, which would smooth peaks and dips, are left out.", "A reflectance is a flat surface's at normal incidence, and the colour is that of its mirror reflection in daylight. They and ε are means over polarisations. The film is free-standing and has that mean ε, and the sunlight is AM1.5G. The sphere is far smaller than the wavelength, and a value for a range is a mean over photon energy. The dip is the lowest clear local minimum from 390 to 750 nm, and its place is only rough.", "r²SCAN+rVV10 misplaces the f levels of La, so the transitions from or to them are unreliable.", "The lowest plasmon is taken as the first energy at which ε₁ rises through zero with an ε₂ under 2, or under 5 if that zero is sharp. The strongest peak of energy loss can lie far higher. Over 8 eV ε₁ often grazes zero, so the plasmon can be many eV wide, and another zero could have counted. Its energy hasn't been tested against measurement."], "structure": {"cell": {"a": 9.102, "b": 12.792, "c": 4.493}, "sites": [["La", "4g", 0.2717, 0, 0], ["La", "4j", 0, 0.2624, 0.5], ["As", "2c", 0.5, 0, 0.5], ["Te", "2d", 0, 0, 0.5], ["Te", "4e", 0.25, 0.25, 0]], "relaxed_in": "r²SCAN+rVV10", "starting_structure": "a calculated one from the Alexandria database"}, "values": {"unscreened_plasma_energy_of_free_electrons_eV": 3.21, "least_unscreened_plasma_energy_over_polarisations_eV": 3.09, "polarisation_of_plasmon_and_onset": "none, as they are those of the mean ε", "lowest_plasmon_eV": 10.44, "interband_onset_eV": null, "reflectance_percent": {"450 nm": 23, "550 nm": 21, "633 nm": 14, "650 nm": 13}, "permittivity_at_633_nm": {"ε1": 3.4, "ε2": 2.4}, "dip_in_reflectance": {"wavelength_nm": 700, "reflectance_percent": 12}, "interband_ε2": {"0.5 eV": 48, "0.75 eV": 15, "1 eV": 5.1, "1.25 eV": 2.6, "1.5 eV": 2.1, "2 eV": 2.3, "3 eV": 4.1, "5 eV": 9.3}, "colour_CIELAB": {"L*": 51, "a*": -7, "b*": -6, "C*": 9}, "sunlight_absorbed_by_an_opaque_piece_percent": 58, "daylight_through_a_10_nm_film_percent": 69, "width_of_hyperbolic_range_eV": 0.0, "absorption_of_a_small_sphere_in_water_um2_per_um3": {"400 to 700 nm": 11, "700 to 1350 nm": 23}, "mean_interband_ε2_from_800_to_2500_nm": 10}, "ground_state": {"method": "r²SCAN+rVV10", "program": "dft", "energy_above_hull_meV_per_atom": 3, "magnetic_order": "none"}, "notes_on_the_results": {"notes": ["The free electrons' plasma energy is 3.21 eV (3.1 along a, 3.2 along b and 3.3 along c). The mean ε₁ first rises through zero at 1.61 eV, but with an ε₂ of 2.2 that is too damped to count as a plasmon. With such a loss a zero counts only if its width is under a fifth of its energy, and this one's width is 0.35 eV. The lowest zero that is sharp, or has little loss, is the plasmon at 10.44 eV. By axis, the lowest plasmons are: none under 8 eV (a zero at 1.59 eV is too damped) along a, 1.62 eV along b and none under 8 eV (a zero at 1.62 eV is too damped) along c.", "Up to 8 eV, the mean ε₂ of the transitions between bands has a local peak of 9.9 at 4.8 eV. It is already over 1 at 0.3 eV, the lowest energy that is looked at, so no onset is given. A clear window, in which it stays under 1 just above the plasmon, is looked for only where the plasmon lies under 5 eV.", "Between 0.5 and 5 eV, a small sphere of it in water absorbs with its most prominent peak at 1.39 eV, where its cross-section for each volume is 58 μm² per μm³ and ε is −3.4 + 2.1i for the polarisation that absorbs most. The sphere's plasmon needs ε₁ near −3.5 and a small ε₂.", "From 5.83 eV to 6.10 eV, ε₁ is negative for one polarisation and positive for another. But to count as hyperbolic it has to be larger in size than ε₂ in both, and no such range is 0.05 eV wide. Within that stretch it comes nearest at 5.92 eV, where ε is 0.87 + 8.9i along a, −0.89 + 9.0i along b and 0.03 + 8.9i along c."]}, "run_times": {"this_property": ["r²SCAN+rVV10 single point with independent-particle optics (8 atoms, 240 k-points, 118 empty bands, k·p interpolation between the k-points): 59 min on 4 vCPUs (AMD EPYC)."]}}